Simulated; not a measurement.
{"formula": "TlAl3S5", "space_group": "C2/m", "property": "spin–orbit splittings at the band edges", "method": {"name": "r²SCAN with spin–orbit coupling", "program": "dft", "known_error": "In our tests on 11 semiconductors with no atom heavier than tellurium, r²SCAN's split-off energies were typically 5% under the measured ones (in Carrier and Wei, arXiv:cond-mat/0403409), while its gaps are usually too narrow, and its spin splittings have had only one test against measurement (Sakano et al., arXiv:1205.3005)."}, "notes": ["The bands, and so the gap, were made self-consistent with spin–orbit coupling, with no atom moved.", "The crystal has an inversion, which with time reversal keeps every level twofold, so no band's spins are split.", "Coordinates of k are in the reciprocal axes of the conventional cell.", "The remaining notes are on the crystal's structure and ground state.", "The gap in r²SCAN is typically 20 to 30% too narrow, by our tests.", "With spin–orbit coupling a gap in r²SCAN is usually too narrow, so it needn't be nearer the real one than the gap without."], "values": {"r²SCAN_gap_without_the_coupling_eV": 2.3, "r²SCAN_gap_with_the_coupling_eV": 2.07, "valence_top_at": "zone-boundary point k = (0, 0, 0.5)", "conduction_bottom_at": "near k = (0.03, 0.47, −0.03)", "valence_spin_splitting_meV": 0, "valence_spin_splitting_coefficient_α_eV_Å": 0, "conduction_spin_splitting_meV": 0, "conduction_spin_splitting_coefficient_α_eV_Å": 0}, "structure": {"cell": {"a": 19.586, "b": 3.529, "c": 11.992, "beta": 121.58}, "sites": [["Tl", "4i", 0.2376, 0, 0.3201], ["Al", "2a", 0, 0, 0], ["Al", "2c", 0, 0, 0.5], ["Al", "4i", 0.3341, 0, 0.1031], ["Al", "4i", 0.4723, 0, 0.7122], ["S", "4i", 0.079, 0, 0.8978], ["S", "4i", 0.0972, 0, 0.4278], ["S", "4i", 0.241, 0, 0.8753], ["S", "4i", 0.4217, 0, 0.8475], ["S", "4i", 0.4299, 0, 0.3465]], "relaxed_in": "r²SCAN", "starting_structure": "a guess, made by putting other elements into another crystal's structure, and relaxing or resizing it with learned potentials"}, "ground_state": {"method": "r²SCAN", "program": "dft", "energy_above_hull_meV_per_atom": 42, "magnetic_order": "none"}, "notes_on_the_results": {"notes": ["Without the coupling, neither edge is a threefold level that lies clear of the other bands, so no split-off energy is given."]}, "run_times": {"this_property": ["r²SCAN+SOC single point with band energies (18 atoms, 40 k-points, with a search for the band edges over many further k-points): 17 s on 16 vCPUs (Intel Xeon)."]}}